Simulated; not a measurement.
{"material": "amorphous Sb₅₂Ge₁₈Te₂₀Se₁₀", "family": "selector and phase-change alloys", "design": {"base": "Sb", "second": "Se", "second_percent": 10, "third": "Te", "third_percent": 20, "fourth": "Ge", "fourth_percent": 18}, "nominal_atomic_percent": {"Ge": 18.0, "Sb": 52.0, "Se": 10.0, "Te": 20.0}, "method": "One cell of this glass, which learned potentials quenched from the melt and DFT then relaxed. One cell's values scatter about the glass's. The melts were cooled under a load, which was chosen to bring six trial glasses near their measured densities. So fast a quench leaves more disorder than a real glass has, and the composition may really crystallise or unmix. The cells were relaxed in r²SCAN+rVV10 at one k-point, without spin, first by VASP and then more tightly by our DFT code, which moved this cell's atoms by up to 0.30 Å. The density, the neighbours, the spectrum and HSE06's levels are our DFT code's, of the cells as it left them. The moduli, the formation energy and any dielectric constant are VASP's, of the cells as VASP had left them. A cell counts as relaxed if no force is over 0.15 eV/Å. A learned potential proposes how the ions follow a strain or a field, and directions in which it slides are pinned. That can leave one cell's modulus a fifth too high. The moduli are Voigt's averages, an upper bound. Neighbours are counted within 0.4 Å of the sum of their covalent radii but not across four-membered rings, and their means are over the atoms. The mean bond length averages each kind of bond's median. The formation energy is from the elements' crystals and molecules, whose runs had their own cutoff and k-meshes, with no correction. The electrons' responses are plain r²SCAN's. The spectrum is our DFT code's, of independent electrons on a 2×2×2 mesh, with the empty bands raised by HSE06's shift. Tauc's line is fitted where α is 100,000 to 400,000 per cm. The index is at 1550 nm, from that spectrum alone. The index leaves out the defects' absorption, below the Tauc gap or under 0.25 eV in r²SCAN. A nearly gapless cell's index can be a fifth from the others'. In plain r²SCAN this cell's gap is 0.32 eV at Γ, but 0.08 eV on the spectrum's mesh, so a gap at Γ overstates its band gap.", "check_against_measurements": {"summary": "Against measurements on chalcogenide films and glasses, this method's mean error, and its root-mean-square error in a change, were: density 3% low and 4% (32 cases, and 1 with no value); Young's modulus 14% low and 20% (32 cases); index 7% high and 11% (18 cases); dielectric constant κ 4% high and 24% (8 cases, and 2 with no value); Tauc gap 22% low and 29% (27 cases). Over amorphous materials of all sorts, they were 1% high and 2% for 50 bond lengths, and 1% high and 13% for 53 coordination numbers. Between like materials the Tauc gap did no better than predicting no change. There were too few cases to judge dielectric constant κ. No formation energy or thermal conductivity was compared. The check didn't have our DFT code's relaxation, spectra and levels, so the errors with those are untested.", "properties": {"density": {"bar": "met", "least_change_taken_as_resolved": "10%"}, "Young's modulus": {"bar": "missed, with an error in a change of 20%, against a bar of 13% and 44% for predicting no change", "least_change_taken_as_resolved": "22%"}, "refractive index": {"bar": "missed, with an error in a change of 11%, against a bar of 3.5% and 22% for predicting no change", "least_change_taken_as_resolved": "13%"}, "mean bond length": {"bar": "missed, with an error in a change of 2.7% among films, against a bar of 2% and 22% for predicting no change", "least_change_taken_as_resolved": "4%"}, "mean coordination number": {"bar": "missed, with an error in a change of 13% (15% among films), against a bar of 10% and 69% for predicting no change", "least_change_taken_as_resolved": "17%"}}, "failed": {"Tauc gap, between like materials": "an error in a change of 29%, against a bar of 9% and 24% for predicting no change"}}, "atoms_in_the_cell": {"Ge": 18, "Sb": 52, "Se": 10, "Te": 20}, "density_g_per_cm3": 5.731, "youngs_modulus_gpa": null, "mean_coordination": 2.92, "mean_bond_length_angstrom": 2.758, "formation_energy_ev_per_atom": 0.052, "refractive_index": 5.041, "tauc_gap_ev": 0.499, "bulk_modulus_gpa": null, "shear_modulus_gpa": null, "hse06_gap_between_levels_at_gamma_ev": 0.448, "failures": ["It gave no response to a field. The electrons didn't reach self-consistency."], "structure_from_the_learned_potential": {"cubic_cell_side_angstrom": 14.499, "positions_angstrom": {"Ge": [[0.414, 4.896, 3.693], [5.508, 11.13, 3.926], [11.897, 7.094, 9.606], [6.364, 0.492, 9.258], [14.383, 7.232, 9.297], [12.523, 4.942, 3.853], [4.094, 13.416, 6.218], [6.789, 2.329, 5.758], [0.844, 5.483, 10.75], [2.502, 12.13, 0.518], [5.738, 10.238, 14.135], [1.865, 6.834, 3.372], [4.271, 13.761, 0.819], [6.347, 12.62, 0.095], [13.993, 1.87, 11.235], [1.27, 4.24, 7.317], [12.426, 0.473, 9.866], [0.145, 11.348, 6.285]], "Sb": [[7.8, 13.628, 2.176], [9.0, 5.164, 4.457], [2.074, 9.331, 12.644], [11.026, 4.667, 10.14], [2.584, 10.192, 7.262], [12.153, 2.408, 4.426], [9.816, 12.603, 9.026], [13.441, 13.684, 5.399], [4.758, 9.792, 11.669], [0.757, 9.237, 2.826], [1.238, 0.157, 7.938], [13.19, 1.604, 1.869], [8.404, 1.978, 12.389], [11.981, 10.812, 8.3], [3.831, 1.615, 14.196], [11.376, 6.245, 5.79], [6.073, 5.855, 3.36], [11.458, 3.774, 7.379], [1.581, 2.907, 4.986], [2.849, 4.242, 9.464], [0.128, 12.269, 1.686], [6.232, 6.011, 7.853], [6.62, 2.213, 0.302], [8.123, 9.491, 9.998], [1.97, 1.647, 10.308], [12.005, 5.873, 1.428], [10.965, 9.904, 1.179], [3.27, 3.05, 2.565], [9.366, 8.301, 13.782], [3.05, 7.489, 5.674], [9.462, 2.425, 3.447], [8.33, 4.115, 7.011], [3.663, 5.796, 1.715], [5.117, 6.943, 11.654], [8.212, 10.893, 2.975], [13.495, 12.807, 13.605], [10.208, 8.563, 8.167], [0.727, 0.086, 3.291], [10.741, 0.549, 7.667], [11.128, 1.677, 13.477], [10.741, 13.454, 14.461], [13.259, 4.296, 11.95], [8.941, 4.828, 12.903], [7.141, 8.315, 6.339], [5.496, 10.055, 8.003], [0.92, 9.606, 9.984], [12.041, 11.789, 3.682], [4.311, 0.11, 11.722], [6.086, 2.959, 3.228], [10.162, 3.699, 0.765], [12.916, 10.568, 11.057], [4.571, 5.028, 5.727]], "Se": [[10.958, 13.574, 11.195], [2.361, 12.238, 12.66], [14.044, 13.257, 9.352], [11.051, 14.028, 2.483], [5.277, 8.572, 4.445], [6.21, 12.059, 6.242], [0.414, 6.502, 6.998], [13.914, 2.824, 7.953], [7.032, 8.497, 0.613], [7.717, 7.065, 10.792]], "Te": [[4.817, 1.549, 7.253], [3.675, 9.895, 1.28], [0.271, 3.987, 1.216], [2.094, 6.366, 12.841], [0.277, 0.823, 13.542], [6.957, 13.405, 12.215], [13.614, 8.856, 0.513], [3.846, 7.573, 9.167], [10.158, 7.714, 2.803], [2.456, 11.44, 4.649], [9.165, 10.672, 12.352], [3.238, 12.666, 8.747], [12.251, 7.959, 12.019], [8.442, 0.344, 5.421], [5.649, 2.561, 10.862], [13.442, 9.283, 5.0], [6.448, 4.984, 14.301], [5.111, 14.102, 3.269], [9.737, 11.397, 5.296], [8.758, 1.855, 9.288]]}}, "structure_relaxed_by_dft": {"cubic_cell_side_angstrom": 14.708, "positions_angstrom": {"Ge": [[0.364, 4.938, 3.712], [5.691, 11.278, 3.992], [12.11, 7.232, 9.641], [6.798, 0.494, 9.644], [14.616, 7.422, 9.362], [12.64, 4.964, 3.895], [4.198, 13.693, 6.278], [6.634, 2.558, 5.989], [0.83, 5.609, 10.778], [2.571, 12.272, 0.564], [5.711, 10.334, 14.418], [1.847, 6.9, 3.359], [4.342, 13.931, 0.865], [6.338, 12.697, 0.08], [14.264, 1.95, 11.276], [1.288, 4.45, 7.31], [12.76, 0.436, 9.981], [0.105, 11.466, 6.355]], "Sb": [[7.891, 13.588, 2.122], [9.049, 5.117, 4.759], [2.051, 9.463, 12.787], [11.253, 4.809, 10.163], [2.634, 10.354, 7.295], [12.368, 2.404, 4.529], [10.027, 12.867, 9.343], [13.641, 13.86, 5.468], [4.797, 9.878, 11.933], [0.67, 9.296, 2.846], [1.356, 0.178, 8.082], [13.363, 1.566, 1.983], [8.798, 1.852, 12.594], [12.114, 10.993, 8.59], [3.755, 1.532, 14.394], [11.442, 6.28, 5.844], [6.093, 5.832, 3.229], [11.693, 3.819, 7.459], [1.648, 2.992, 5.017], [2.829, 4.362, 9.488], [0.135, 12.414, 1.635], [6.223, 6.224, 7.853], [6.515, 2.329, 0.268], [8.251, 9.647, 10.101], [2.048, 1.767, 10.396], [12.101, 5.748, 1.402], [11.217, 9.784, 1.224], [3.23, 3.049, 2.547], [9.516, 8.492, 13.898], [3.111, 7.653, 5.626], [9.587, 2.374, 3.743], [8.269, 4.219, 7.313], [3.63, 5.802, 1.669], [5.169, 7.034, 11.677], [8.382, 10.963, 3.219], [13.75, 13.106, 13.798], [10.361, 8.746, 8.296], [0.694, 14.675, 3.337], [10.985, 0.572, 7.889], [11.458, 1.793, 13.878], [10.997, 13.736, 0.025], [13.451, 4.379, 11.949], [9.09, 4.744, 13.054], [7.156, 8.517, 6.366], [5.505, 10.172, 8.081], [0.847, 9.841, 10.173], [12.159, 12.048, 3.809], [4.366, 0.068, 11.944], [6.055, 2.933, 3.14], [10.103, 3.701, 0.82], [13.014, 10.629, 11.372], [4.668, 5.181, 5.693]], "Se": [[11.323, 13.842, 11.41], [2.55, 12.431, 12.898], [14.375, 13.444, 9.438], [11.169, 14.277, 2.565], [5.371, 8.729, 4.446], [6.256, 12.257, 6.293], [0.414, 6.713, 7.041], [14.156, 3.028, 7.988], [7.272, 8.87, 0.748], [7.792, 7.254, 10.937]], "Te": [[5.014, 1.373, 7.696], [3.704, 10.008, 1.387], [0.256, 3.928, 1.267], [2.06, 6.534, 12.882], [0.319, 0.92, 13.611], [6.876, 13.407, 12.345], [13.776, 8.766, 0.498], [3.84, 7.798, 9.262], [10.119, 7.502, 2.577], [2.437, 11.615, 4.771], [9.462, 10.842, 12.368], [3.328, 12.89, 8.759], [12.34, 7.979, 12.123], [8.445, 0.623, 5.701], [5.854, 2.517, 11.138], [13.561, 9.393, 5.01], [6.564, 5.053, 14.386], [5.342, 14.39, 3.268], [9.921, 11.811, 5.492], [9.134, 1.972, 9.642]]}}, "structure_as_vasp_had_left_it": {"cubic_cell_side_angstrom": 14.74, "positions_angstrom": {"Ge": [[0.334, 5.0, 3.731], [5.702, 11.277, 4.012], [12.128, 7.247, 9.682], [6.656, 0.544, 9.643], [14.639, 7.441, 9.415], [12.644, 4.985, 3.842], [4.21, 13.729, 6.259], [6.859, 2.399, 5.95], [0.842, 5.623, 10.82], [2.602, 12.309, 0.565], [5.712, 10.359, 14.44], [1.837, 6.951, 3.419], [4.387, 13.954, 0.895], [6.363, 12.713, 0.058], [14.335, 1.949, 11.324], [1.24, 4.454, 7.363], [12.787, 0.47, 10.031], [0.086, 11.494, 6.338]], "Sb": [[7.966, 13.499, 2.1], [9.092, 5.079, 4.619], [2.044, 9.499, 12.838], [11.269, 4.81, 10.174], [2.616, 10.463, 7.379], [12.412, 2.417, 4.497], [10.025, 12.902, 9.363], [13.665, 13.901, 5.443], [4.789, 9.911, 11.958], [0.664, 9.339, 2.863], [1.317, 0.199, 8.05], [13.431, 1.564, 1.945], [8.807, 1.855, 12.61], [12.122, 11.019, 8.62], [3.881, 1.574, 14.522], [11.423, 6.303, 5.785], [6.063, 5.902, 3.361], [11.671, 3.829, 7.432], [1.535, 3.022, 5.058], [2.837, 4.377, 9.506], [0.153, 12.452, 1.605], [6.211, 6.214, 7.929], [6.629, 2.292, 0.55], [8.265, 9.657, 10.118], [2.069, 1.757, 10.379], [12.192, 5.76, 1.317], [11.214, 9.813, 1.227], [3.129, 3.082, 2.581], [9.521, 8.508, 13.915], [3.045, 7.695, 5.732], [9.652, 2.301, 3.645], [8.302, 4.265, 7.2], [3.624, 5.847, 1.74], [5.177, 7.058, 11.753], [8.399, 10.864, 3.224], [13.875, 13.168, 13.77], [10.384, 8.752, 8.313], [0.72, 14.714, 3.318], [10.981, 0.629, 7.96], [11.525, 1.786, 13.722], [11.102, 13.773, 14.68], [13.481, 4.38, 11.966], [9.085, 4.735, 13.13], [7.132, 8.524, 6.43], [5.513, 10.231, 8.136], [0.82, 9.873, 10.219], [12.22, 12.067, 3.756], [4.424, 0.126, 12.029], [5.934, 3.012, 3.342], [10.265, 3.638, 0.761], [13.009, 10.659, 11.422], [4.575, 5.228, 5.797]], "Se": [[11.353, 13.856, 11.424], [2.588, 12.461, 12.928], [14.37, 13.496, 9.408], [11.269, 14.324, 2.491], [5.314, 8.735, 4.536], [6.277, 12.272, 6.328], [0.378, 6.723, 7.085], [14.136, 3.035, 8.039], [7.269, 8.885, 0.734], [7.802, 7.275, 11.001]], "Te": [[5.043, 1.448, 7.561], [3.721, 10.036, 1.397], [0.334, 3.969, 1.283], [2.065, 6.56, 12.928], [0.422, 0.951, 13.658], [6.897, 13.429, 12.353], [13.789, 8.816, 0.51], [3.866, 7.795, 9.317], [10.117, 7.432, 2.432], [2.42, 11.591, 4.776], [9.471, 10.879, 12.375], [3.334, 12.988, 8.791], [12.352, 7.995, 12.17], [8.594, 0.465, 5.644], [5.813, 2.602, 11.159], [13.556, 9.399, 5.005], [6.608, 4.983, 14.57], [5.452, 14.352, 3.286], [9.98, 11.798, 5.45], [9.013, 2.005, 9.642]]}}, "notes_on_the_results": {"why_null": "Values of youngs_modulus_gpa, bulk_modulus_gpa and shear_modulus_gpa that aren't known to be sound are left out."}, "run_times": ["melt and quench on a learned NEP in LAMMPS, and an anneal on PET-MAD-S 1.6, 6 runs (100 atoms): 967 to 1,305 s each on 4 vCPUs (AMD EPYC).", "r²SCAN+rVV10 relaxation in our DFT code, 6 runs (100 atoms): 62 to 179 s each on 8 vCPUs (AMD EPYC).", "r²SCAN optical spectrum and HSE06 levels in our DFT code, 6 runs (100 atoms): 118 to 520 s each on 16 vCPUs (AMD EPYC, Intel Xeon)."]}